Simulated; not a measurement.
{"formula": "CaPdPt2", "space_group": "R-3m", "property": "optical response and colour of a metal", "method": {"name": "r²SCAN", "program": "dft", "known_error": "In our tests on 21 metals, its reflectance near 633 nm missed the measured one by 4 percentage points in the median, but by 19 to 28 in copper, TiN and AuAl₂, and in an earlier test by 38 in VN."}, "notes": ["The spectrum is that of independent particles, without local fields or spin–orbit coupling. The free electrons' damping isn't calculated, but taken as 0.1 eV. The transitions between bands are smeared by 0.1 eV, and their lifetimes, which would smooth peaks and dips, are left out.", "A reflectance is a flat surface's at normal incidence, and the colour is that of its mirror reflection in daylight. They and ε are means over polarisations. The film is free-standing and has that mean ε, and the sunlight is AM1.5G. The sphere is far smaller than the wavelength, and a value for a range is a mean over photon energy.", "The lowest plasmon is taken as the first energy at which ε₁ rises through zero with an ε₂ under 2, or under 5 if that zero is sharp. The strongest peak of energy loss can lie far higher. Over 8 eV ε₁ often grazes zero, so the plasmon can be many eV wide, and another zero could have counted. Its energy hasn't been tested against measurement."], "values": {"unscreened_plasma_energy_of_free_electrons_eV": 3.67, "least_unscreened_plasma_energy_over_polarisations_eV": 1.95, "polarisation_of_plasmon_and_onset": "across c", "lowest_plasmon_eV": 9.43, "interband_onset_eV": null, "reflectance_percent": {"450 nm": 56, "550 nm": 65, "633 nm": 65, "650 nm": 65}, "permittivity_at_633_nm": {"ε1": -10, "ε2": 23}, "interband_ε2": {"0.5 eV": 72, "0.75 eV": 54, "1 eV": 44, "1.25 eV": 29, "1.5 eV": 36, "2 eV": 22, "3 eV": 9.5, "5 eV": 5.0}, "plasmonic_quality_−ε1/ε2_at_633_nm": 0.45, "colour_CIELAB": {"L*": 84, "a*": -2, "b*": 8, "C*": 8}, "sunlight_absorbed_by_an_opaque_piece_percent": 35, "daylight_through_a_10_nm_film_percent": 23, "width_of_hyperbolic_range_eV": 0.0, "absorption_of_a_small_sphere_in_water_um2_per_um3": {"400 to 700 nm": 19, "700 to 1350 nm": 4.1}, "mean_interband_ε2_from_800_to_2500_nm": 44}, "structure": {"cell": {"a": 5.358, "c": 26.495}, "sites": [["Ca", "3a", 0, 0, 0], ["Ca", "6c", 0, 0, 0.1405], ["Pd", "3b", 0, 0, 0.5], ["Pd", "6c", 0, 0, 0.3325], ["Pt", "18h", 0.1653, 0.8347, 0.2486]], "relaxed_in": "r²SCAN", "starting_structure": "a calculated one from the Open Quantum Materials Database"}, "ground_state": {"method": "r²SCAN", "program": "dft", "energy_above_hull_meV_per_atom": 5, "magnetic_order": "none"}, "notes_on_the_results": {"notes": ["The free electrons' plasma energy is 3.67 eV (4.3 across c and 1.9 along c). The plasmon is given for light polarised across c, where the crystal conducts best. That polarisation's ε₁ first rises through zero at 7.28 eV, but with an ε₂ of 3.4 that is too damped to count as a plasmon. With such a loss a zero counts only if its width is under a fifth of its energy, and this one's width is 4.55 eV. The lowest zero that is sharp, or has little loss, is the plasmon at 9.43 eV.", "For light polarised across c, the ε₂ of the transitions between bands is already over 1 at 0.3 eV, the lowest energy that is looked at, so no onset is given. A clear window, in which it stays under 1 just above the plasmon, is looked for only where the plasmon lies under 5 eV.", "At 633 nm, depending on the polarisation, it reflects 63% across c and 69% along c, a contrast of 6 points.", "The absorption of a small sphere of it in water has no strong, clear peak between 0.5 and 5 eV, but rises to 93 μm² per μm³ by 5 eV. The sphere's plasmon needs ε₁ near −3.5 and a small ε₂.", "From 6.28 eV to 7.23 eV, ε₁ is negative for one polarisation and positive for another, and that is the widest of several such stretches. But to count as hyperbolic it has to be larger in size than ε₂ in both, and no such range is 0.05 eV wide. Within that stretch it comes nearest at 7.00 eV, where ε is −0.35 + 3.6i across c and 0.49 + 3.9i along c."]}, "run_times": {"this_property": ["r²SCAN single point with independent-particle optics (12 atoms, 256 k-points, 223 bands, k·p interpolation between the k-points): 2.6 min on 4 vCPUs (AMD EPYC)."]}}